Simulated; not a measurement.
{"formula": "Sr2RhSbO6", "space_group": "P2_1/c", "property": "point defect", "of": {"defect": "interstitial H"}, "method": {"name": "r²SCAN supercell at one k-point, searched from several starting structures in PBEsol, corrected for its size, and set against HSE06's band edges", "program": "VASP 6.6.1, with our DFT code for the band edges and the permittivity, and pydefect 0.10.1 for the correction", "known_error": "Hydrogen's levels were 0.07 eV from measured ones on average in eight semiconductors; formation energies were 0.5 eV off for Schottky and Frenkel pairs, nearly all in halides, and a like calculation of neutral oxygen vacancies was 0.8 eV off."}, "notes": ["Charges from +1 to −1 were calculated, in a supercell of 80 atoms whose images lie 11.2 Å apart. There, at one mean-value k-point, away from Γ, VASP relaxed eleven defect structures with PBEsol, and then, with r²SCAN, the best at each charge that the defect held. A relaxation stops, often at its first step in the second functional, once it is predicted to gain under 4 meV more in the first or 8 meV in the second, and that gain is counted. One that runs out of steps may have up to 50 meV left. The size correction (after Kumagai and Oba) uses a static permittivity of 14.4 to 15.7 by axis.", "This method can miss carriers that trap themselves on low-spin Co in its oxides, so it may miss one on Rh here, and a shallow level may in truth be deep.", "H₂ and O₂ are taken as no richer than at 1000 K and 1 bar, and all else is at 0 K. Steam and hydrogen's other gaseous compounds are counted only as solids at 0 K, so in a crystal that hydrogen reduces easily the true formation energy is higher.", "Only its likeliest places were calculated, so a lower one may have been missed. Only the nearest neighbours are listed, so longer bonds may be left out."], "caution": "The crystal's structure or ground state is in some doubt; see the notes after the results.", "structure": {"cell": {"a": 5.649, "b": 5.61, "c": 9.743, "beta": 125.35}, "sites": [["Sr", "4e", 0.2438, 0.0292, 0.7491], ["Rh", "2a", 0, 0, 0], ["Sb", "2d", 0.5, 0, 0.5], ["O", "4e", 0.1867, 0.2125, 0.464], ["O", "4e", 0.253, 0.7211, 0.464], ["O", "4e", 0.3238, 0.0086, 0.255]], "relaxed_in": "r²SCAN", "starting_structure": "a calculated one from the Alexandria database"}, "values": {"host_band_gap_eV": 2.03, "stable_charges": [1, 0], "transition_levels": [{"charges": "+1/0", "above_valence_band_eV": 1.93, "below_conduction_band_eV": 0.1, "kind": "shallow donor"}], "formation_energy_with_fermi_level_at_valence_band_top_eV": {"+1": 0.04, "0": 1.97}, "formation_energy_with_fermi_level_in_mid_gap_eV": 1.06, "growth_for_these_energies": {"favours_the_defect": "most", "chemical_potentials_from_elements_at_0_K_eV": {"H": -1.0}, "in_equilibrium_with": ["the phases into which the crystal would decompose, in its place", "elemental Rh", "solid SrRh₂O₄ (structure by analogy)", "solid Sr₆Sb₂O₁₁ (structure by analogy)", "solid Sr₂Sb₂O₇ from the Materials Project", "solid Sr(OH)₂ from the Materials Project"]}}, "ground_state": {"method": "r²SCAN", "program": "our DFT code", "energy_above_hull_meV_per_atom": 19, "magnetic_order": "none"}, "notes_on_the_results": {"notes": ["Aligned by the mean electrostatic potential, HSE06's valence-band top lies 1.05 eV below r²SCAN's, and its conduction-band bottom 0.19 eV above r²SCAN's, whose gap is 0.79 eV with the supercell's settings. These values leave out spin–orbit coupling, which narrows the ground state's gap by 0.04 eV. Unless it is said below, a deep level stays put while those edges move, so its depth changes by that edge's shift.", "The level (+1/0) is shallow: no deeper state of its electron was found by a search that began in PBEsol, and a hydrogen-like model with a calculated band mass of 1.7 free-electron masses binds it by roughly 0.099 eV.", "At a charge of +1, it has 1 O at 0.99 Å.", "These energies put the crystal 19 meV per atom above its competing phases of other formulas, which is within the functional's error, so it is taken as level with them, which narrows the chemical potentials' range or fixes them. From H₂ gas at 1000 K and 1 bar, whatever else that would form, H⁺ costs −0.25 eV with the Fermi level at the valence-band top.", "The remaining notes are on the crystal's structure and ground state.", "In our tests on compounds of Rh, Ir, Pd, Pt or Au with oxygen or a halogen, so narrow a gap in r²SCAN was typically 45 to 65% narrower than HSE06's, which may itself be too wide."]}, "run_times": {"this_property": ["Our DFT code, r²SCAN single point (20 atoms, 36 k-points): 11 s on 4 vCPUs (Intel Xeon).", "Our DFT code, HSE06 single point with band energies (20 atoms, 75 k-points, bands at 1 k-point): 3.1 min on 16 vCPUs (Intel Xeon).", "Our DFT code, r²SCAN single point with band energies (20 atoms, 80 k-points, bands at 4 k-points): 16 s on 4 vCPUs (Intel Xeon).", "Our DFT code, r²SCAN DFPT Γ-point phonons, permittivity and Born charges with their ground state (20 atoms, 96 k-points, further k-points of its own for the field's response): 2.6 min on 16 vCPUs (Intel Xeon).", "pydefect, finite-size charge corrections, 11 runs: 2 to 3 s each on 4 vCPUs (AMD EPYC), summing to 32 s.", "Its runs, timed or not, include those on the perfect crystal, and any on an element, but not those behind its hull of competing phases."]}}